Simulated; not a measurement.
{"formula": "Cs2RbYBr6", "space_group": "P2_1/c", "property": "orbital make-up of the electronic states", "method": {"name": "r²SCAN+rVV10, with Löwdin's projections of the states", "program": "our DFT code", "known_error": "In our tests on 61 crystals, our DFT code and VASP agreed within 0.05 eV on a centre and 1 point on a share nine times in ten, but another choice of orbitals often changes a share by 10 to 60% of itself, and typically moves a centre by 0.1 eV, or by 0.3 for an early metal's d and 0.7 for a metal's p."}, "notes": ["Our DFT code projects the states on free atoms' orbitals, made orthogonal by Löwdin's method, and our own script averages over energy, so counts and shares are approximate.", "A shell's centre is the mean energy of the middle 80% of its filled states, over all its element's atoms, and its marks are the means around their 10% and 90% points. Its count includes its share of the bonds, so a formally empty shell has one too.", "Energies are from the valence-band top, and states are counted down to −17 eV. A shell may have gaps between its marks, so its centre is a mean and needn't be a level. Weight in a distant band can pull a mark far out, and the centre too.", "The shares of the highest filled and the lowest empty state are means over any states that are degenerate with them. Those within 0.3 eV can differ, since a flatter band nearby can outweigh that state.", "The rest of the states lies in shells that aren't named, such as most elements' outer s, or in no orbital, as between the atoms. Most metals' empty p shells aren't projected on, so their neighbours' counts and shares take in part of that weight.", "The empty d shell of Cs isn't projected on, so the other atoms' shares take in part of that weight.", "The d shell of Y is wide enough to take in part of the neighbours' states, so its weight in the filled states can be too high.", "These states are calculated without spin–orbit coupling, which would split Br 4p, Cs 5p and Rb 4p.", "The remaining notes are on the crystal's structure and ground state.", "The gap of a halide in r²SCAN+rVV10 is typically 25 to 35% too narrow, by our tests."], "structure": {"cell": {"a": 7.902, "b": 8.659, "c": 14.13, "beta": 123.43}, "sites": [["Cs", "4e", 0.2226, 0.0772, 0.7527], ["Rb", "2a", 0, 0, 0], ["Y", "2d", 0.5, 0, 0.5], ["Br", "4e", 0.1654, 0.1679, 0.4611], ["Br", "4e", 0.2909, 0.7209, 0.4562], ["Br", "4e", 0.355, 0.0201, 0.2708]], "relaxed_in": "r²SCAN+rVV10", "starting_structure": "a calculated one from the Alexandria database"}, "values": {"filled_shells": {"Cs 5p": {"electrons_per_atom": 6.0, "centre_eV": -6.28, "lower_mark_eV": -6.3, "upper_mark_eV": -6.2}, "Rb 4p": {"electrons_per_atom": 6.0, "centre_eV": -8.81, "lower_mark_eV": -8.8, "upper_mark_eV": -8.8}, "Y 4d": {"electrons_per_atom": 1.7, "centre_eV": null, "lower_mark_eV": null, "upper_mark_eV": -1.1}, "Br 4p": {"electrons_per_atom": 5.6, "centre_eV": -0.78, "lower_mark_eV": -1.6, "upper_mark_eV": -0.1}}, "shares_within_0.3_eV_of_the_valence_band_top_percent": {"Br 4p": 98, "the rest": 1}, "shares_within_0.3_eV_of_the_conduction_band_bottom_percent": {"Y 4d": 80, "Br 4p": 9, "the rest": 11}, "shares_of_the_highest_filled_state_percent": {"Br 4p": 98, "the rest": 1}, "shares_of_the_lowest_empty_state_percent": {"Y 4d": 77, "Br 4p": 7, "the rest": 16}}, "ground_state": {"method": "r²SCAN+rVV10", "program": "our DFT code", "energy_above_hull_meV_per_atom": 24, "magnetic_order": "none"}, "notes_on_the_results": {"notes": ["Part of Y 4d lies far down, among the s bands, which pull its lower mark down to −12.7 eV, and can pull its centre too, which comes out at −2.41 eV, so neither is given as a value.", "The highest energy at which Cs 5p holds most of the states is −6.19 eV, and the next band begins 3.95 eV above that. The highest energy at which Rb 4p holds most of the states is −8.74 eV, and the next band begins 2.35 eV above that."]}, "run_times": {"this_property": ["Our DFT code, r²SCAN+rVV10 single point with density of states (20 atoms, 36 k-points, 245-point k-mesh for the density of states): 1.8 min on 16 vCPUs (Intel Xeon)."]}}